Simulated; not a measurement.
{"formula": "GdFeO3", "space_group": "Pnma", "property": "the electronic and static permittivities, Born charges and optical vibrations at Γ", "method": {"name": "the dielectric response, starting from the crystal as relaxed in revPBE+D3", "program": "our DFT code", "run_in": "revPBE+D3", "as_run": ["Our DFT code calculated the response to a field and the vibrations at Γ by perturbation theory in revPBE+D3, for the relaxed crystal, in its magnetic order and averaged over that order's domains."], "by_quantity": ["birefringence: revPBE+D3, of the electrons alone, at long wavelengths; in size", "refractive index: revPBE+D3, of the electrons alone, at long wavelengths"], "in_general": "Perturbation theory gives the electronic permittivity and, except in most magnets, the Born charges. Where it can't take the ground state's functional, another stands in. Harmonic vibrations give the ions' part. Against measurements, r²SCAN's electronic permittivity was typically 5% off (HSE06's 2%), at worst 31% high or 66% low, and the top frequency 3%. Across 120 crystals, r²SCAN's static permittivity was typically 4% off below 20, and 21% above. Our DFT code gives the electrons' response and force constants. A repeat uses VASP. Our own scripts take slopes where runs give only forces or Berry phases, impose symmetry and sum rules, find the modes, and apply Gonze and Lee's formulas.", "caveats": ["In our tests r²SCAN's ε∞ was 7% above measurement in GaAs, but 29% in Cu₂O, whose band edge has d states."]}, "notes": ["Our DFT code calculated the response to a field and the vibrations at Γ by perturbation theory in revPBE+D3, for the relaxed crystal, in its magnetic order and averaged over that order's domains."], "caution": "Some of these results are doubtful; see the notes after them.", "values": {"electronic_permittivity": 11.12, "static_permittivity": 50.5, "refractive_index": 3.335, "birefringence": 0.162, "lowest_optical_vibration_at_Γ_in_cm⁻¹": 74, "highest_vibration_at_Γ_without_the_longitudinal_shift_in_cm⁻¹": 564, "highest_vibration_at_Γ_with_the_longitudinal_shift_in_cm⁻¹": 564}, "structure": {"cell": {"a": 5.645, "b": 7.653, "c": 5.323}, "sites": [["Gd", "4c", 0.0678, 0.25, 0.4819], ["Fe", "4a", 0, 0, 0], ["O", "4c", 0.466, 0.25, 0.6053], ["O", "8d", 0.1966, 0.5541, 0.6946]], "relaxed_in": "revPBE+D3", "starting_structure": "a measured one from the Crystallography Open Database"}, "notes_on_the_results": {"notes": ["Electronic permittivity ε∞, with the ions held: 11.60 along a, 11.23 along b and 10.53 along c, with a mean of 11.12. Well below the gap and above the vibrations, the mean gives a refractive index of 3.335, and the birefringence is 0.162. In revPBE+D3, whose gaps are usually too narrow, the least direct gap is only 0.67 eV, so the index and the figures that follow from it may be too large. In our tests r²SCAN's ε∞ was 7% above measurement in GaAs, but 29% in Cu₂O, whose band edge has d states.", "Born charges in e, as means over directions: Gd +4.08, Fe +4.99, O1 −3.04 (principal values −3.88, −3.05 and −2.17), O2 −3.02 (principal values −3.97, −2.64 and −2.44).", "Static permittivity, with the ions free and the cell held: 52.5 along a, 50.3 along b and 48.7 along c, with a mean of 50.5. Of the 39.4 that the ions add to the mean, 8.30 comes from the vibration at 196 cm⁻¹ (kinetic energy 52% Fe and 44% O), 8.13 from that at 208 cm⁻¹ (70% O, 17% Fe and 12% Gd) and 5.98 from that at 149 cm⁻¹ (61% O, 25% Fe and 14% Gd). The lowest vibration that adds 0.1 or more is at 83 cm⁻¹ (76% Gd and 21% Fe), and adds 0.16. The polar vibrations' mean frequency, weighted by what each adds and taken over inverse squares, is 194 cm⁻¹.", "Optical vibrations at Γ, without the longitudinal shift, run from 74 to 564 cm⁻¹, and number 57. The lowest one's kinetic energy is 82% Gd, and the highest one's 100% O. With the field that a long polar wave brings, the polar vibrations reach 555 cm⁻¹ at most, so the highest frequency is still the 564 of one that isn't polar."], "on_the_method": {"caveats": ["In revPBE+D3, whose gaps are usually too narrow, the least direct gap is only 0.67 eV, so the index and the figures that follow from it may be too large."]}}, "run_times": {"this_calculation": ["Our DFT code, revPBE+D3 DFPT Γ-point phonons, permittivity and Born charges with their ground state (20 atoms, 180 k-points, 960-point k-mesh for the field's response in a reduced basis, spin-polarised): 31 min on 32 vCPUs (AMD EPYC)."]}}